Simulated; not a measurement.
{"formula": "CaLa3S4", "space_group": "Cmmm", "property": "electric field gradients and quadrupole couplings", "method": {"name": "r²SCAN", "program": "dft", "known_error": "In our tests on 74 crystals, 83 quadrupole couplings of various elements lay typically 10% from the measured ones, and within 25% four times in five, though small ones can be far off."}, "notes": ["The gradients are for atoms at rest. Vzz is the tensor's principal value of largest size. A coupling is the size of eQVzz/h, for the isotope's tabulated quadrupole moment Q (Stone, IAEA, INDC(NDS)-0833, 2021). A site's number counts its element's sites in the structure's order."], "caution": "Some of these results are doubtful; see the notes after them.", "values": {"sites": {"Ca": {"Vzz_1e21_V_per_m2": 0.11, "asymmetry": 0.45, "isotope": "43Ca", "quadrupole_coupling_size_MHz": 0.112, "highest_NQR_line_MHz": 0.023}, "La1": {"Vzz_1e21_V_per_m2": -0.79, "asymmetry": 0.88, "Vzz_axis": "along a", "isotope": "139La", "quadrupole_coupling_size_MHz": 3.92, "highest_NQR_line_MHz": 0.77}, "La2": {"Vzz_1e21_V_per_m2": -1.25, "asymmetry": 0.71, "Vzz_axis": "at 53° to its shortest bond (to S)", "isotope": "139La", "quadrupole_coupling_size_MHz": 6.25, "highest_NQR_line_MHz": 1.27}, "S1": {"Vzz_1e21_V_per_m2": -1.12, "asymmetry": 0.14, "isotope": "33S", "quadrupole_coupling_size_MHz": 1.88, "highest_NQR_line_MHz": 0.943}, "S2": {"Vzz_1e21_V_per_m2": 1.15, "asymmetry": 0.27, "isotope": "33S", "quadrupole_coupling_size_MHz": 1.93, "highest_NQR_line_MHz": 0.976}}}, "structure": {"cell": {"a": 8.298, "b": 11.697, "c": 4.114}, "sites": [["Ca", "2a", 0, 0, 0], ["La", "2b", 0.5, 0, 0], ["La", "4f", 0.25, 0.25, 0.5], ["S", "4h", 0.2408, 0, 0.5], ["S", "4i", 0, 0.2446, 0]], "relaxed_in": "r²SCAN", "starting_structure": "a calculated one from the Alexandria database"}, "ground_state": {"method": "r²SCAN", "program": "dft", "energy_above_hull_meV_per_atom": 35, "magnetic_order": "none"}, "notes_on_the_results": {"notes": ["At La1, a coarser mesh of k-points changes the gradient by 7%.", "At Ca, S1 and S2, a coarser mesh of k-points may change the gradient by up to a quarter, or by 0.04 × 10²¹ V/m² where it is small.", "Where the asymmetry is near 1, Vzz's sign and axis say little."]}, "run_times": {"this_property": ["r²SCAN single point with electric field gradients, 2 runs (8 atoms): 12 s (960 k-points) and 19 s (2,000 k-points) on 16 vCPUs (AMD EPYC)."]}}